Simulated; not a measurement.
{"formula": "RbPaS2", "space_group": "R-3m", "property": "relaxed structure and formation energy", "method": {"name": "r²SCAN+rVV10", "program": "dft", "known_error": "On compounds of Pa to Cm in our tests, with or without rVV10, it missed over 50 measured formation enthalpies by 0.07 to 0.08 eV per atom and 147 volumes by 2.2% on average. Its competing phases and elements may have used any of our builds. Put on one zero, their energies agreed within 0.13 meV per atom in nine of ten, but about one magnetic run in fifty ended in another state."}, "notes": ["A learned potential took the relaxation's first steps, and DFT finished it. No distortion of lower symmetry was looked for, except any that an order of spins or orbitals brings, so the crystal may be unstable against one.", "The values with spin–orbit coupling rest on a further run, with no atom moved and the spins started along c. All the others leave it out. With Pa to Cm we haven't tested the coupling's effect on the formation energy against measurement, and it can differ much between functionals and between programs.", "The hull is built from a list of measured and predicted phases of these elements, in the same method. Most of those were relaxed by a learned potential and then loosely by DFT, which in a few left the potential's cell as it was.", "In our tests the cohesive energies of Th to Cm missed by up to 1 eV per atom.", "The states at the Fermi level are averaged over about 0.1 eV.", "The formation energy is relative to bcc Rb, tetragonal Pa and orthorhombic S₈.", "Our list of phases has no other structure of this formula, so none was compared.", "Few compounds of Pa have been made, so a missing competing phase is likelier than usual.", "A partly filled 5f shell has several states in r²SCAN, and a calculation can end in one that is up to 0.1 eV per atom above the lowest, with another gap and another ranking of the magnetic orders.", "The moments on protactinium are the spins alone, without the orbital moment, which opposes the spin and is usually as large or larger. The real moments on protactinium, and their order, may be quite different, or they may vanish.", "Protactinium has no stable isotope, so this crystal is radioactive.", "r²SCAN puts the filled 5f levels of protactinium too high and the empty ones too low, which can close a gap.", "r²SCAN+rVV10 can give a metal moments that are too large, or that the real one lacks, and can choose the wrong order."], "caution": "Some of these results are doubtful; see the notes after them.", "structure": {"cell": {"a": 4.009, "c": 23.403}, "sites": [["Rb", "3a", 0, 0, 0], ["Pa", "3b", 0, 0, 0.5], ["S", "6c", 0, 0, 0.2341]], "relaxed_in": "r²SCAN+rVV10", "before_relaxation": {"source": "a calculated one from the Open Quantum Materials Database", "space_group": "R-3m", "cell": {"a": 4.022, "c": 23.526}, "sites": [["Rb", "3a", 0, 0, 0], ["Pa", "3b", 0, 0, 0.5], ["S", "6c", 0, 0, 0.2328]]}}, "values": {"formation_energy_eV_per_atom": -1.708, "energy_above_hull_meV_per_atom": 55, "cohesive_energy_eV_per_atom": 5.17, "band_gap_eV": 0.0, "states_at_fermi_level_per_eV_per_atom": 0.53, "unenhanced_sommerfeld_coefficient_mJ_per_K2_per_mol_of_atoms": 1.24, "density_g_per_cm3": 5.82, "volume_Å3_per_atom": 27.15, "magnetic_order": "antiferromagnetic", "kind_of_order_is_decided_in_this_method": true, "net_moment_μB_per_formula_unit": 0.0, "formation_energy_with_spin_orbit_eV_per_atom": -1.705, "band_gap_with_spin_orbit_eV": 0.0, "states_at_fermi_level_with_spin_orbit_per_eV_per_atom": 0.7, "dimensions_of_bonding": 3, "is_polar": false, "nearest_neighbours_Å": {"Pa–S": 2.8, "Rb–S": 3.28}, "neighbours": {"Rb": "6 S at 3.28 Å [RbS₆ octahedron, angles 75 to 105°]", "Pa": "6 S at 2.80 Å [PaS₆ octahedron]", "S": "3 Pa at 2.80 Å and 3 Rb at 3.28 Å"}, "lowest_mixture_of_other_formulas": [{"formula": "Rb2PaS3", "space_group": "C2/m", "share_of_atoms": 0.75, "formation_energy_eV_per_atom": -1.767, "structure_is_from": "Alexandria"}, {"formula": "PaS", "space_group": "Fm-3m", "share_of_atoms": 0.25, "formation_energy_eV_per_atom": -1.753, "structure_is_by_analogy": true}], "energy_above_that_mixture_meV_per_atom": 55}, "notes_on_the_results": {"notes": ["Through its 6 S, Pa shares edges with 6 Pa. That count leaves out Rb.", "The starting structure's symmetry leaves electrons in a partly filled degenerate level, so strains that split it were tried too, and led to this state.", "Spin–orbit coupling, which the search of orders leaves out, splits an f shell's levels by itself, so the real crystal may gain nothing by distorting.", "A distortion to a lower symmetry strains the crystal by up to 1.2%, which is averaged out in the structure that is given.", "Spin–orbit coupling's change in the states at the Fermi level is so large that it may come from a sharp peak in the density of states, and is then unreliable."]}, "run_times": {"relaxation_and_ground_state": ["The learned potential PET-MAD, first guess at the structure, which DFT may not use (4 atoms): 15 s on 4 vCPUs (AMD EPYC).", "r²SCAN+rVV10 single point, 8 runs (spin-polarised): from 16 s (4 atoms, 196 k-points, light settings) to 39 s (4 atoms, 1,024 k-points, light settings) on 4 vCPUs (Intel Xeon), summing to 3.4 min.", "r²SCAN+rVV10 single point, 2 runs (spin-polarised): 32 s (16 atoms, 100 k-points, light settings) and 89 s (8 atoms, 1,323 k-points) on 16 vCPUs (Intel Xeon).", "r²SCAN+rVV10 relaxation, 2 runs (4 atoms, spin-polarised, 5 steps): 46 s (432 k-points) and 2.6 min (2,646 k-points) on 16 vCPUs (Intel Xeon).", "r²SCAN+rVV10 single point, 4 runs (4 atoms, light settings): from 7 s (400 k-points) to 19 s (400 k-points, spin-polarised) on 4 vCPUs (Intel Xeon), summing to 56 s.", "r²SCAN+rVV10 single point, 12 runs (spin-polarised): from 5 s (8 atoms, 200 k-points, light settings) to 28 s (16 atoms, 256 k-points, light settings) on 16 vCPUs (Intel Xeon), summing to 2.5 min.", "r²SCAN+rVV10 relaxation, 2 runs (4 atoms, spin-polarised): 17 s (384 k-points, 6 steps) and 79 s (2,023 k-points, 4 steps) on 16 vCPUs (Intel Xeon).", "r²SCAN+rVV10 single point with band energies, 2 runs (8 atoms, 384 k-points, bands at 341 k-points, spin-polarised): 29 to 34 s each on 16 vCPUs (Intel Xeon).", "r²SCAN+rVV10 single point with density of states (8 atoms, 98 k-points, 784-point k-mesh for the density of states, spin-polarised): 60 s on 16 vCPUs (Intel Xeon).", "r²SCAN+rVV10+SOC single point with density of states (8 atoms, 98 k-points, 784-point k-mesh for the density of states): 72 s on 16 vCPUs (Intel Xeon).", "Together these used 3.7 vCPU-hours."]}}